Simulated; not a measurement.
{"material": "amorphous SiO₂/largely crystalline HfO₂ with an oxide layer of 75% Ti and 25% In", "family": "dipole layers between amorphous silica and largely crystalline hafnia", "design": {"dopant": "In", "codopant": "Ti", "share": 75}, "added_cations_1e14_per_cm2": {"In": 1.81, "Ti": 5.44}, "method": "Learned potentials made this structure. NEP89 quenched the two films, and PET-MAD relaxed them, and then, with every mass set to 25 u, melted the middle of the stack at 5000 K, held it at 3200 K for 4.5 ps, cooled it to 1400 K in 9 ps and then to 100 K, and relaxed it. r²SCAN at 500 eV (PAW, Γ point, dipole correction) then relaxed it for up to 12 steps, towards 0.12 eV/Å. Atoms tagged 0 stayed where the potentials put them, and those tagged 2 moved as one body. The undoped stacks' and crystalline oxides' values were calculated beforehand in the DFT code, with the same PAW files. A threshold shift is the vacuum step of a blank, which is the same stack with a layer of HfO₂, less this stack's.", "check_against_measurements": "This method missed its check: for six elements, differences between mean shifts were 0.32 V off, where 0.25 was allowed and predicting no change gives 0.44. That supports a large change's direction, and not its size. The other quantities are unchecked. No measured shift was compared for In. Measured with Ti alone, in other stacks: about +0.25 V for 1 nm of its oxide (Maeng et al., Applied Physics Letters 96, 082905, 2010).", "limits": "There is no silicon channel, gate metal or fixed charge, and the layer was put at the interface by hand. The potentials have no explicit long-range electrostatics. PET-MAD's energies favour large dipoles more than r²SCAN's do, so it probably exaggerates differences between layers. The slab's free faces can set its gap. The melt's height is fixed by an assumed volume for each oxide, which the added thickness mostly repeats.", "note": "This is one small glass. Its step scatters from glass to glass by 0.6 to 1.2 V, depending on the layer, so only the mean of many is a prediction. A state's shares are as the DFT code divides it among the atoms, and another division would give other shares.", "zero_of_the_shifts": "The blank only adds HfO₂ to HfO₂, which should shift nothing, yet its vacuum step lies 0.26 ± 0.05 V from that of the stack with no layer, for an unknown cause. So the zero of these shifts is unsure by about that much, and those from the blank were mostly more negative than the measured ones. This layer's mean shift is negative from the blank and positive from the stack with no layer, so the calculation doesn't show which way it moves a threshold.", "threshold_shift_of_all_cells_V": {"mean": -0.133, "standard_error": 0.06, "cells": 127, "mean_from_the_stack_with_no_layer": 0.128}, "r2SCAN": {"vacuum_step_hafnia_less_silica_eV": -1.51, "slab_gap_eV": 2.926, "highest_filled_state_shares": {"O": 0.95, "Si": 0.02, "Hf": 0.01, "Ti": 0.02, "In": 0.0}, "lowest_empty_state_shares": {"O": 0.2, "Si": 0.01, "Hf": 0.01, "Ti": 0.78, "In": 0.0}, "threshold_shift_V": 0.141, "largest_force_left_eV_per_angstrom": 0.094, "dopants": {"In": {"effective_coordination_number": 5.24, "oxygen_bond_angstrom": 2.111, "share_of_its_oxygens_on_Si": 0.09, "share_of_its_oxygens_on_Hf": 0.73}, "Ti": {"effective_coordination_number": 4.01, "oxygen_bond_angstrom": 1.844, "share_of_its_oxygens_on_Si": 0.45, "share_of_its_oxygens_on_Hf": 0.41}}, "Si_O_Si_bridges": 41, "oxygens_on_one_Si": 14, "O_O_bonds": 0}, "structure_from_the_learned_potentials": {"cell_angstrom": [10.5, 10.5, 29.0], "elements": "O O Si O O O O Si Si O O Si O O O Si O O Si Si Si O O Si O O O Si O O Si Si O O O O O Si Si O O O Si Si O O Si O O Si O O O O O O O O O Si O Si Si O O O O Si Si O O Si Hf O O O Hf Hf O O O Hf O Hf O Hf Hf O O Hf Hf O O O O Hf O O O O Hf Hf O Hf Hf O O O O O O O O O Hf Hf Hf Hf O O O O O Hf O O Hf O O O O Hf O O O Hf Hf O O O Hf O O O O O O O Ti O O Ti O Ti In O O O Ti O Ti O In O O Ti O", "tags": "10001011101011000110110111110011001110110101000100010101111001010000100011221212111121222222212221121212211211221112122212211111111212221122122111111111111111111111111", "positions_angstrom": [[9.936, 3.273, 10.074], [0.514, 7.755, 8.067], [7.578, 5.099, 6.106], [5.448, 2.96, 7.46], [10.286, 0.973, 11.553], [6.96, 9.418, 5.888], [0.238, 9.557, 13.371], [9.066, 4.608, 10.403], [2.51, 0.585, 9.517], [1.35, 4.02, 5.521], [2.64, 8.833, 13.402], [0.034, 3.964, 6.506], [1.175, 1.476, 9.54], [4.746, 9.025, 11.932], [3.249, 5.728, 5.752], [6.077, 6.374, 8.359], [7.47, 6.648, 5.532], [9.672, 5.936, 9.619], [10.033, 1.622, 10.057], [3.808, 7.034, 6.516], [6.01, 4.611, 10.465], [7.504, 4.124, 10.121], [5.039, 7.69, 5.687], [7.767, 0.308, 13.917], [9.308, 0.968, 14.004], [5.702, 0.597, 10.7], [4.501, 0.811, 13.153], [4.254, 4.837, 12.822], [6.71, 7.757, 7.792], [0.316, 5.029, 7.697], [6.94, 0.838, 9.74], [3.11, 9.143, 11.88], [4.504, 6.445, 7.89], [2.979, 3.756, 7.593], [6.929, 1.69, 13.893], [2.813, 0.044, 11.047], [9.017, 5.059, 11.951], [4.164, 3.02, 8.417], [6.695, 9.1, 19.195], [7.834, 9.78, 15.191], [4.05, 3.232, 5.269], [1.798, 5.948, 9.703], [5.555, 2.891, 5.854], [0.171, 0.626, 13.06], [9.461, 0.794, 8.7], [3.743, 1.508, 8.825], [9.966, 0.881, 7.17], [8.148, 1.46, 10.475], [0.534, 10.145, 6.858], [2.902, 4.169, 6.001], [2.411, 9.718, 8.597], [6.004, 6.159, 9.942], [6.595, 4.036, 5.341], [5.693, 4.608, 12.069], [0.008, 2.388, 6.894], [10.157, 9.422, 16.051], [7.013, 10.03, 12.707], [0.867, 6.381, 12.244], [2.487, 8.021, 10.917], [0.559, 6.25, 8.708], [9.084, 4.483, 5.94], [5.498, 10.428, 12.203], [1.488, 8.949, 7.511], [4.801, 3.778, 9.74], [8.576, 0.774, 6.36], [6.12, 1.372, 5.678], [6.996, 5.216, 7.641], [7.029, 0.372, 6.614], [2.092, 6.497, 11.211], [2.605, 8.134, 6.625], [6.599, 0.377, 8.239], [6.583, 7.89, 6.168], [1.836, 2.004, 18.243], [3.056, 5.576, 20.064], [6.505, 5.598, 23.723], [1.586, 0.35, 21.917], [3.964, 4.232, 16.102], [2.697, 9.097, 22.199], [8.794, 0.343, 18.011], [9.362, 3.848, 21.719], [0.897, 0.241, 18.267], [1.883, 5.679, 18.295], [4.858, 2.631, 15.146], [9.66, 3.869, 19.563], [4.062, 2.1, 23.687], [8.803, 7.92, 15.695], [0.11, 0.347, 23.304], [4.116, 0.351, 21.723], [9.311, 2.1, 23.678], [2.7, 2.1, 22.208], [7.947, 5.597, 22.195], [9.31, 5.603, 23.674], [6.506, 9.093, 23.724], [5.529, 2.219, 19.457], [1.254, 2.098, 23.731], [5.361, 0.344, 23.308], [4.113, 3.847, 21.724], [0.787, 7.329, 18.044], [0.365, 2.164, 19.71], [6.832, 3.846, 21.916], [4.503, 7.288, 19.665], [5.36, 7.345, 23.302], [8.143, 9.067, 19.945], [5.36, 3.846, 23.309], [7.948, 2.097, 22.201], [0.698, 3.918, 17.939], [0.032, 7.19, 14.836], [1.583, 3.848, 21.918], [8.238, 5.736, 19.961], [2.186, 9.02, 16.143], [9.36, 7.347, 21.712], [6.833, 0.346, 21.914], [6.288, 7.684, 18.497], [2.26, 5.334, 16.252], [4.418, 3.839, 19.704], [0.108, 3.848, 23.307], [9.89, 0.328, 19.676], [2.697, 5.6, 22.201], [1.252, 5.6, 23.725], [9.364, 0.352, 21.716], [8.21, 6.92, 13.878], [4.111, 7.345, 21.717], [6.505, 2.094, 23.728], [4.428, 0.386, 19.61], [8.371, 2.071, 20.11], [3.32, 0.5, 18.006], [1.942, 9.014, 18.166], [3.048, 9.12, 19.957], [3.323, 3.794, 18.043], [0.242, 8.994, 19.851], [0.323, 5.57, 19.784], [0.108, 7.347, 23.299], [5.489, 9.096, 20.299], [1.579, 7.348, 21.907], [4.063, 9.096, 23.674], [7.947, 9.097, 22.193], [7.13, 5.703, 18.029], [2.564, 2.665, 15.731], [6.831, 7.347, 21.906], [1.254, 9.095, 23.724], [9.734, 7.274, 19.497], [9.312, 9.098, 23.669], [4.061, 5.6, 23.679], [7.478, 4.389, 14.611], [8.233, 3.953, 18.128], [10.331, 4.469, 14.204], [3.385, 5.774, 11.87], [4.751, 5.435, 14.288], [9.935, 5.894, 13.282], [3.007, 2.1, 20.048], [6.92, 6.716, 16.045], [6.728, 5.957, 14.455], [8.751, 7.103, 17.641], [9.372, 0.579, 16.272], [7.259, 1.911, 18.356], [1.544, 1.36, 13.573], [3.378, 3.504, 13.108], [6.22, 10.452, 18.437], [6.679, 2.853, 15.227], [5.826, 4.402, 16.895], [3.266, 1.938, 14.009], [0.11, 1.835, 16.41], [0.737, 3.765, 15.797], [5.575, 5.463, 19.424], [3.341, 7.261, 18.099], [1.256, 8.659, 14.669], [7.686, 1.859, 16.334]]}, "structure_after_r2SCAN": {"cell_angstrom": [10.5, 10.5, 29.0], "elements": "O O Si O O O O Si Si O O Si O O O Si O O Si Si Si O O Si O O O Si O O Si Si O O O O O Si Si O O O Si Si O O Si O O Si O O O O O O O O O Si O Si Si O O O O Si Si O O Si Hf O O O Hf Hf O O O Hf O Hf O Hf Hf O O Hf Hf O O O O Hf O O O O Hf Hf O Hf Hf O O O O O O O O O Hf Hf Hf Hf O O O O O Hf O O Hf O O O O Hf O O O Hf Hf O O O Hf O O O O O O O Ti O O Ti O Ti In O O O Ti O Ti O In O O Ti O", "tags": "10001011101011000110110111110011001110110101000100010101111001010000100011221212111121222222212221121212211211221112122212211111111212221122122111111111111111111111111", "positions_angstrom": [[9.975, 3.33, 9.995], [0.514, 7.755, 8.067], [7.578, 5.099, 6.106], [5.448, 2.96, 7.46], [10.432, 1.11, 11.491], [6.96, 9.418, 5.888], [0.499, 9.7, 13.229], [9.09, 4.637, 10.375], [2.506, 0.605, 9.477], [1.35, 4.02, 5.521], [2.819, 8.804, 13.282], [0.034, 3.964, 6.506], [1.19, 1.512, 9.429], [4.863, 9.179, 11.807], [3.249, 5.728, 5.752], [6.077, 6.374, 8.359], [7.47, 6.648, 5.532], [9.673, 5.973, 9.6], [10.071, 1.683, 10.002], [3.808, 7.034, 6.516], [6.036, 4.593, 10.431], [7.537, 4.13, 10.094], [5.039, 7.69, 5.687], [7.922, 0.436, 13.759], [9.469, 1.068, 13.856], [5.76, 0.814, 10.684], [4.608, 0.938, 13.145], [4.362, 4.952, 12.808], [6.71, 7.757, 7.792], [0.316, 5.029, 7.697], [7.008, 0.913, 9.708], [3.231, 9.188, 11.768], [4.504, 6.445, 7.89], [2.979, 3.756, 7.593], [7.132, 1.854, 13.631], [2.807, 0.094, 11.017], [9.071, 5.105, 11.917], [4.164, 3.02, 8.417], [7.099, 9.379, 19.015], [7.998, 9.949, 15.056], [4.05, 3.232, 5.269], [1.844, 5.953, 9.642], [5.555, 2.891, 5.854], [0.365, 0.765, 12.971], [9.461, 0.794, 8.7], [3.743, 1.508, 8.825], [9.966, 0.881, 7.17], [8.223, 1.502, 10.471], [0.534, 10.145, 6.858], [2.902, 4.169, 6.001], [2.411, 9.718, 8.597], [6.021, 6.153, 9.945], [6.595, 4.036, 5.341], [5.723, 4.536, 12.026], [0.008, 2.388, 6.894], [10.399, 9.632, 15.86], [7.1, 10.126, 12.615], [0.938, 6.566, 12.078], [2.713, 8.04, 10.773], [0.559, 6.25, 8.708], [9.084, 4.483, 5.94], [5.585, 10.576, 12.15], [1.488, 8.949, 7.511], [4.81, 3.785, 9.719], [8.576, 0.774, 6.36], [6.12, 1.372, 5.678], [6.996, 5.216, 7.641], [7.029, 0.372, 6.614], [2.211, 6.56, 11.103], [2.605, 8.134, 6.625], [6.599, 0.377, 8.239], [6.583, 7.89, 6.168], [2.316, 2.293, 18.078], [3.472, 5.884, 19.873], [6.962, 5.891, 23.526], [2.043, 0.643, 21.72], [4.281, 4.427, 15.951], [3.154, 9.39, 22.002], [9.154, 0.66, 17.847], [9.819, 4.142, 21.522], [1.265, 0.593, 17.966], [2.257, 5.971, 18.11], [5.121, 2.761, 15.106], [10.067, 4.164, 19.356], [4.519, 2.393, 23.49], [9.044, 8.14, 15.544], [0.567, 0.64, 23.107], [4.573, 0.644, 21.526], [9.768, 2.393, 23.482], [3.156, 2.393, 22.011], [8.404, 5.89, 21.998], [9.766, 5.896, 23.478], [6.963, 9.386, 23.527], [5.939, 2.524, 19.261], [1.71, 2.391, 23.534], [5.818, 0.637, 23.111], [4.57, 4.14, 21.527], [1.155, 7.616, 17.833], [0.814, 2.473, 19.537], [7.289, 4.138, 21.719], [4.88, 7.603, 19.458], [5.817, 7.638, 23.105], [8.555, 9.322, 19.746], [5.817, 4.139, 23.112], [8.405, 2.39, 22.004], [1.028, 4.192, 17.75], [0.221, 7.348, 14.722], [2.04, 4.141, 21.721], [8.671, 6.003, 19.772], [2.469, 9.319, 15.957], [9.817, 7.64, 21.515], [7.29, 0.639, 21.717], [6.661, 7.98, 18.309], [2.58, 5.538, 16.048], [4.842, 4.153, 19.511], [0.565, 4.141, 23.11], [10.321, 0.674, 19.452], [3.154, 5.893, 22.004], [1.709, 5.893, 23.528], [9.821, 0.645, 21.52], [8.387, 7.137, 13.712], [4.568, 7.638, 21.52], [6.962, 2.387, 23.531], [4.865, 0.665, 19.427], [8.805, 2.374, 19.908], [3.728, 0.74, 17.843], [2.297, 9.33, 17.985], [3.473, 9.398, 19.766], [3.66, 4.115, 17.912], [0.673, 9.322, 19.59], [0.741, 5.866, 19.59], [0.565, 7.64, 23.102], [5.917, 9.384, 20.141], [2.036, 7.641, 21.71], [4.52, 9.389, 23.477], [8.404, 9.39, 21.996], [7.493, 5.966, 17.878], [2.81, 2.744, 15.848], [7.288, 7.64, 21.709], [1.711, 9.388, 23.527], [10.14, 7.577, 19.294], [9.769, 9.391, 23.472], [4.518, 5.893, 23.482], [7.689, 4.598, 14.452], [8.603, 4.226, 17.917], [10.572, 4.664, 14.059], [3.446, 5.79, 11.816], [4.975, 5.666, 14.17], [10.056, 6.043, 13.144], [3.46, 2.377, 19.86], [7.224, 6.933, 15.93], [6.948, 6.173, 14.353], [9.106, 7.356, 17.481], [9.611, 0.817, 16.051], [7.655, 2.22, 18.162], [1.707, 1.53, 13.552], [3.466, 3.715, 13.359], [6.62, 10.739, 18.269], [6.931, 2.998, 14.976], [6.08, 4.701, 16.782], [3.416, 2.034, 14.084], [0.202, 2.145, 16.033], [1.041, 4.017, 15.641], [5.992, 5.775, 19.294], [3.7, 7.548, 17.896], [1.468, 8.804, 14.575], [7.909, 2.043, 16.113]]}, "run_times": ["melt and quench of 2 cells with the learned potential PET-MAD, 64 runs (167 atoms): 2,274 to 6,223 s each on 4 vCPUs (AMD EPYC, Intel Xeon).", "r²SCAN relaxation, 128 runs (167 atoms): 106 to 886 s each on 16 vCPUs (AMD EPYC, Intel Xeon).", "HSE06 single point, 4 runs (167 atoms): 436 to 831 s each on 16 vCPUs (AMD EPYC, Intel Xeon)."]}